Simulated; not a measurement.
{"formula": "NiAs2O", "space_group": "C2/m", "property": "plasma frequency and Fermi velocity", "method": {"name": "r²SCAN", "program": "The DFT code and BoltzTraP2 26.3.1", "known_error": "In our tests on 28 metals, its plasma frequencies missed the measured ones by 13% in the median and were mostly too high, most of all in the magnets Fe and FeSn, at 1.7 and 2.6 times the measured."}, "notes": ["BoltzTraP2 interpolated the bands from 2290 irreducible k-points. The sums over the Fermi surface are at 300 K, without spin–orbit coupling. The plasma frequency is Drude's, unscreened. All electrons are taken to have one mean free path λ, which isn't calculated. Correlations that make electrons heavier are left out.", "These are the figures of the magnetic order that is given, and can change much with that order.", "The remaining notes are on the crystal's structure and ground state.", "r²SCAN can give a metal moments that are too large, or that the real one lacks, and can choose the wrong order."], "caution": "The crystal's structure or ground state is in some doubt; see the notes after the results.", "structure": {"cell": {"a": 11.373, "b": 3.632, "c": 7.225, "beta": 115.98}, "sites": [["Ni", "4i", 0.1757, 0, 0.0549], ["As", "4i", 0.0407, 0, 0.2283], ["As", "4i", 0.3971, 0, 0.5194], ["O", "4i", 0.2856, 0, 0.9145]], "relaxed_in": "r²SCAN", "starting_structure": "a calculated one from the Open Quantum Materials Database"}, "values": {"plasma_frequency_eV": 1.88, "rms_fermi_velocity_1e5_m_per_s": 3.14, "resistivity_times_mean_free_path_1e-16_ohm_m2": 48.6, "lowest_plasma_frequency_eV": 1.38, "highest_plasma_frequency_eV": 2.09, "resistivity_times_mean_free_path_along_best_axis_1e-16_ohm_m2": 37.6, "resistivity_times_mean_free_path_along_worst_axis_1e-16_ohm_m2": 75.8, "spin_polarisation_of_current_percent": 96}, "ground_state": {"method": "r²SCAN", "program": "dft", "energy_above_hull_meV_per_atom": 333, "magnetic_order": "ferromagnetic", "kind_of_order_is_decided_in_this_method": false}, "notes_on_the_results": {"notes": ["The plasma frequency is 2.09 eV along b, 2.08 at 17° from c and 1.38 at 17° from the normal to the bc plane, with a root mean square of 1.88.", "The resistivity times λ is 37.6 × 10⁻¹⁶ Ω m² along b, 45.4 at 15° from c and 75.8 at 15° from the normal to the bc plane, with a harmonic mean of 48.6.", "The mean plasma frequency is 1.86 eV for the majority spin and 0.26 eV for the minority spin, which add in squares. In these sums the two spins have 0.20 and 0.03 states per eV and atom, with root-mean-square velocities of 3.29 and 1.30 × 10⁵ m/s. With one relaxation time, the current's spin polarisation is 96%, in favour of the majority spin.", "The remaining notes are on the crystal's structure and ground state.", "The crystal's relaxation began in space group P4/nmm with 8 atoms in the primitive cell, and didn't keep that symmetry.", "The magnetic order is undecided, since the lowest states are too close to rank with confidence."]}, "run_times": {"this_property": ["r²SCAN single point with band energies, 3 runs (8 atoms, 768 k-points, spin-polarised): from 2.6 min to 4.6 min (both of those: bands at 320 k-points) on 4 vCPUs (Intel Xeon), summing to 10 min.", "r²SCAN single point with band energies, 4 runs (8 atoms, 768 k-points, spin-polarised): from 60 s (bands at 763 k-points) to 85 s (bands at 794 k-points) on 16 vCPUs (Intel Xeon), summing to 4.5 min.", "BoltzTraP2, band interpolation and Boltzmann transport, 3 runs (8 atoms, 6 bands): from 4 s (314 irreducible k-points) to 45 s (2,290 irreducible k-points) on 4 vCPUs, summing to 56 s.", "Together these used 1.9 vCPU-hours."]}}